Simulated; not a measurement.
{"series": "A free film of a compound in the phase α-PbO₂-type (Pbcn) with (001) faces, 6 layers of cations thick, at its crystal's own lattice, bare", "what_changes": "the compound", "about": "These values are gathered from the members' own records, and the series may have further members that aren't given here. A pair of members is compared in the methods that have both. The methods disagree on it if two put it in opposite orders, each by more than any stated margin, and it's otherwise too close to tell if one is within that margin. Signs are counted likewise. A percentage is null where the mean size is within the margin. Agreement between methods doesn't show that they're right.", "quantities": [{"quantity": "the mean surface energy of its two faces, in J/m²", "methods_and_checks": ["Single points, in VASP unless another code is named, on r²SCAN+rVV10 structures that the learned potential PET-MAD searched, at 0 K with static nuclei. One-shot HSE06 is HSE06's energy and levels on r²SCAN+rVV10's orbitals, without self-consistency. r²SCAN+rVV10's bare surface energies, as means over Wulff shapes, against 17 measured on oxides, nearly all by calorimetry on powders: 28% off on average (our mark is 25%), and 7 are too large in size; the changes between them are 79% off (mark 50%), and 37 of 49 go the right way. This missed our marks. The measurements disagree too: monoclinic ZrO2 has 3.45 J/m² by its heat of solution (Radha et al., 2009), and 1.93 by that of adsorbing water (Drazin and Castro, 2015). r²SCAN+rVV10's shifts of the outer atoms, against 18 from diffraction on TiO2, Al2O3, MgO and ZnO: 64% off on average (our mark is 40%), and 12 are too large in size; 16 of 18 have the right sign. This missed our marks. A search with twice the effort, from another seed, found a lower form, by over 0.02 J/m², in 0 of 40 bare films that keep their phase. The largest gain was 0.00 J/m², or 0% of their mean surface energy. The records give the forms so found, but a film with no such start may have missed as much."], "members": [{"member": "TiO2", "r²SCAN+rVV10": 1.544, "r²SCAN": 1.306, "PBEsol": 1.196, "LDA": 1.443, "one-shot HSE06": 1.159, "HSE06": 1.166}, {"member": "SnO2", "r²SCAN+rVV10": 1.893, "r²SCAN": 1.66, "PBEsol": 1.51, "LDA": 1.768, "one-shot HSE06": 1.555}, {"member": "GeO2", "r²SCAN+rVV10": 1.725, "r²SCAN": 1.422, "PBEsol": 1.228, "LDA": 1.569, "one-shot HSE06": 1.212}], "agreement": {"margin": 0.02, "all methods": {"on_each_member's_sign": {"agree": 3, "disagree": 0}, "on_each_pair's_order": {"agree": 3, "disagree": 0}}, "r²SCAN against r²SCAN+rVV10": {"on_each_member's_sign": {"agree": 3, "disagree": 0}, "on_each_pair's_order": {"agree": 3, "disagree": 0}, "mean_difference": -0.258, "mean_absolute_difference_as_percent_of_the_mean_size": 15.0, "mean_absolute_difference_in_changes_between_members_as_percent_of_their_mean_size": 20.1}, "PBEsol against r²SCAN+rVV10": {"on_each_member's_sign": {"agree": 3, "disagree": 0}, "on_each_pair's_order": {"agree": 3, "disagree": 0}, "mean_difference": -0.409, "mean_absolute_difference_as_percent_of_the_mean_size": 23.8, "mean_absolute_difference_in_changes_between_members_as_percent_of_their_mean_size": 42.7}, "LDA against r²SCAN+rVV10": {"on_each_member's_sign": {"agree": 3, "disagree": 0}, "on_each_pair's_order": {"agree": 3, "disagree": 0}, "mean_difference": -0.127, "mean_absolute_difference_as_percent_of_the_mean_size": 7.4, "mean_absolute_difference_in_changes_between_members_as_percent_of_their_mean_size": 15.8}, "one-shot HSE06 against r²SCAN+rVV10": {"on_each_member's_sign": {"agree": 3, "disagree": 0}, "on_each_pair's_order": {"agree": 3, "disagree": 0}, "mean_difference": -0.412, "mean_absolute_difference_as_percent_of_the_mean_size": 23.9, "mean_absolute_difference_in_changes_between_members_as_percent_of_their_mean_size": 50.1}}}, {"quantity": "the film's energy over the compound's usual crystal, in meV per cation", "methods_and_checks": ["Single points, in VASP unless another code is named, on r²SCAN+rVV10 structures that the learned potential PET-MAD searched, at 0 K with static nuclei. One-shot HSE06 is HSE06's energy and levels on r²SCAN+rVV10's orbitals, without self-consistency. r²SCAN+rVV10's bare surface energies, as means over Wulff shapes, against 17 measured on oxides, nearly all by calorimetry on powders: 28% off on average (our mark is 25%), and 7 are too large in size; the changes between them are 79% off (mark 50%), and 37 of 49 go the right way. This missed our marks. The measurements disagree too: monoclinic ZrO2 has 3.45 J/m² by its heat of solution (Radha et al., 2009), and 1.93 by that of adsorbing water (Drazin and Castro, 2015). r²SCAN+rVV10's shifts of the outer atoms, against 18 from diffraction on TiO2, Al2O3, MgO and ZnO: 64% off on average (our mark is 40%), and 12 are too large in size; 16 of 18 have the right sign. This missed our marks. A search with twice the effort, from another seed, found a lower form, by over 0.02 J/m², in 0 of 40 bare films that keep their phase. The largest gain was 0.00 J/m², or 0% of their mean surface energy. The records give the forms so found, but a film with no such start may have missed as much."], "members": [{"member": "TiO2", "r²SCAN+rVV10": 373.7, "r²SCAN": 319.1, "PBEsol": 287.1, "LDA": 345.9, "one-shot HSE06": 291.9, "HSE06": 295.6}, {"member": "SnO2", "r²SCAN+rVV10": 574.4, "r²SCAN": 518.0, "PBEsol": 467.6, "LDA": 534.6, "one-shot HSE06": 497.4}, {"member": "GeO2", "r²SCAN+rVV10": 510.9, "r²SCAN": 447.9, "PBEsol": 390.9, "LDA": 465.5, "one-shot HSE06": 403.9}], "agreement": {"margin": 3.0, "all methods": {"on_each_member's_sign": {"agree": 3, "disagree": 0}, "on_each_pair's_order": {"agree": 3, "disagree": 0}}, "r²SCAN against r²SCAN+rVV10": {"on_each_member's_sign": {"agree": 3, "disagree": 0}, "on_each_pair's_order": {"agree": 3, "disagree": 0}, "mean_difference": -58.0, "mean_absolute_difference_as_percent_of_the_mean_size": 11.9, "mean_absolute_difference_in_changes_between_members_as_percent_of_their_mean_size": 4.2}, "PBEsol against r²SCAN+rVV10": {"on_each_member's_sign": {"agree": 3, "disagree": 0}, "on_each_pair's_order": {"agree": 3, "disagree": 0}, "mean_difference": -104.0, "mean_absolute_difference_as_percent_of_the_mean_size": 21.5, "mean_absolute_difference_in_changes_between_members_as_percent_of_their_mean_size": 16.6}, "LDA against r²SCAN+rVV10": {"on_each_member's_sign": {"agree": 3, "disagree": 0}, "on_each_pair's_order": {"agree": 3, "disagree": 0}, "mean_difference": -37.7, "mean_absolute_difference_as_percent_of_the_mean_size": 7.7, "mean_absolute_difference_in_changes_between_members_as_percent_of_their_mean_size": 8.8}, "one-shot HSE06 against r²SCAN+rVV10": {"on_each_member's_sign": {"agree": 3, "disagree": 0}, "on_each_pair's_order": {"agree": 3, "disagree": 0}, "mean_difference": -88.6, "mean_absolute_difference_as_percent_of_the_mean_size": 18.2, "mean_absolute_difference_in_changes_between_members_as_percent_of_their_mean_size": 14.9}}}, {"quantity": "the film's gap, in eV", "methods_and_checks": ["Single points, in VASP unless another code is named, on r²SCAN+rVV10 structures that the learned potential PET-MAD searched, at 0 K with static nuclei. One-shot HSE06 is HSE06's energy and levels on r²SCAN+rVV10's orbitals, without self-consistency. The crystals' ionisation energies in HSE06, one-shot or self-consistent, against 9 from photoemission on oxides and GaN: 7% off on average (our mark is 10%), and 3 are too large in size; the changes between them are 71% off (mark 50%), and 24 of 27 go the right way. This missed our marks. A search with twice the effort, from another seed, found a lower form, by over 0.02 J/m², in 0 of 40 bare films that keep their phase. The largest gain was 0.00 J/m², or 0% of their mean surface energy. The records give the forms so found, but a film with no such start may have missed as much. One-shot gaps are wider than self-consistent ones by 10% in TiO2, 32% in CeO2, and within 5% of them in our other compounds that had both."], "members": [{"member": "TiO2", "r²SCAN+rVV10": 2.92, "one-shot HSE06": 4.52, "HSE06": 4.1}, {"member": "SnO2", "r²SCAN+rVV10": 1.24, "one-shot HSE06": 2.28}, {"member": "GeO2", "r²SCAN+rVV10": 3.21, "one-shot HSE06": 4.37}], "agreement": {"margin": 0.05, "all methods": {"on_each_member's_sign": {"agree": 3, "disagree": 0}, "on_each_pair's_order": {"agree": 2, "disagree": 1}}, "one-shot HSE06 against r²SCAN+rVV10": {"on_each_member's_sign": {"agree": 3, "disagree": 0}, "on_each_pair's_order": {"agree": 2, "disagree": 1}, "mean_difference": 1.27, "mean_absolute_difference_as_percent_of_the_mean_size": 51.6, "mean_absolute_difference_in_changes_between_members_as_percent_of_their_mean_size": 28.4}}}, {"quantity": "the crystal's ionisation energy through the film's faces, as their mean, in eV", "methods_and_checks": ["Single points, in VASP unless another code is named, on r²SCAN+rVV10 structures that the learned potential PET-MAD searched, at 0 K with static nuclei. One-shot HSE06 is HSE06's energy and levels on r²SCAN+rVV10's orbitals, without self-consistency. The crystals' ionisation energies in HSE06, one-shot or self-consistent, against 9 from photoemission on oxides and GaN: 7% off on average (our mark is 10%), and 3 are too large in size; the changes between them are 71% off (mark 50%), and 24 of 27 go the right way. This missed our marks. A search with twice the effort, from another seed, found a lower form, by over 0.02 J/m², in 0 of 40 bare films that keep their phase. The largest gain was 0.00 J/m², or 0% of their mean surface energy. The records give the forms so found, but a film with no such start may have missed as much. One-shot gaps are wider than self-consistent ones by 10% in TiO2, 32% in CeO2, and within 5% of them in our other compounds that had both."], "members": [{"member": "TiO2", "r²SCAN+rVV10": 7.44, "one-shot HSE06": 8.1, "HSE06": 8.14}, {"member": "SnO2", "r²SCAN+rVV10": 8.28, "one-shot HSE06": 9.13}, {"member": "GeO2", "r²SCAN+rVV10": 9.08, "one-shot HSE06": 9.92}], "agreement": {"margin": 0.05, "all methods": {"on_each_member's_sign": {"agree": 3, "disagree": 0}, "on_each_pair's_order": {"agree": 3, "disagree": 0}}, "one-shot HSE06 against r²SCAN+rVV10": {"on_each_member's_sign": {"agree": 3, "disagree": 0}, "on_each_pair's_order": {"agree": 3, "disagree": 0}, "mean_difference": 0.783, "mean_absolute_difference_as_percent_of_the_mean_size": 9.5, "mean_absolute_difference_in_changes_between_members_as_percent_of_their_mean_size": 11.6}}}, {"quantity": "the mean surface stress, in N/m", "methods_and_checks": ["Single points, in VASP unless another code is named, on r²SCAN+rVV10 structures that the learned potential PET-MAD searched, at 0 K with static nuclei. One-shot HSE06 is HSE06's energy and levels on r²SCAN+rVV10's orbitals, without self-consistency. It hasn't been checked against measurements. A search with twice the effort, from another seed, found a lower form, by over 0.02 J/m², in 0 of 40 bare films that keep their phase. The largest gain was 0.00 J/m², or 0% of their mean surface energy. The records give the forms so found, but a film with no such start may have missed as much."], "members": [{"member": "TiO2", "r²SCAN+rVV10": 0.46}, {"member": "SnO2", "r²SCAN+rVV10": 2.72}, {"member": "GeO2", "r²SCAN+rVV10": -3.23}]}]}